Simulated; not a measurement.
{"formula": "KTlCaCl6", "space_group": "P-31c", "property": "spin–orbit splittings at the band edges", "method": {"name": "r²SCAN with spin–orbit coupling", "program": "dft", "known_error": "In our tests on 11 semiconductors with no atom heavier than tellurium, r²SCAN's split-off energies were typically 5% under the measured ones (in Carrier and Wei, arXiv:cond-mat/0403409), while its gaps are usually too narrow, and its spin splittings have had only one test against measurement (Sakano et al., arXiv:1205.3005)."}, "notes": ["The bands, and so the gap, were made self-consistent with spin–orbit coupling, with no atom moved.", "The crystal has an inversion, which with time reversal keeps every level twofold, so no band's spins are split.", "Coordinates of k are in the reciprocal axes of the conventional cell.", "The remaining notes are on the crystal's structure and ground state.", "The gap of a halide in r²SCAN+rVV10 is typically 25 to 35% too narrow, by our tests."], "structure": {"cell": {"a": 6.934, "c": 13.007}, "sites": [["K", "2b", 0, 0, 0], ["Tl", "2c", "1/3", "2/3", 0.25], ["Ca", "2d", "2/3", "1/3", 0.25], ["Cl", "12i", 0.0137, 0.3751, 0.134]], "relaxed_in": "r²SCAN+rVV10", "starting_structure": "a calculated one from the Alexandria database"}, "values": {"r²SCAN_gap_without_the_coupling_eV": 3.05, "r²SCAN_gap_with_the_coupling_eV": 3.06, "valence_top_at": "near k = (0.25, 0.21, 0.5)", "conduction_bottom_at": "Γ", "valence_spin_splitting_meV": 0, "valence_spin_splitting_coefficient_α_eV_Å": 0, "conduction_spin_splitting_meV": 0, "conduction_spin_splitting_coefficient_α_eV_Å": 0}, "ground_state": {"method": "r²SCAN+rVV10", "program": "dft", "energy_above_hull_meV_per_atom": 14, "magnetic_order": "none"}, "notes_on_the_results": {"notes": ["Without the coupling, neither edge is a threefold level that lies clear of the other bands, so no split-off energy is given."]}, "run_times": {"this_property": ["r²SCAN single point, 2 runs (18 atoms): 23 s (32 k-points) and 35 s (75 k-points) on 4 vCPUs (Intel Xeon).", "r²SCAN single point with band energies, 2 runs (18 atoms, 32 k-points): 17 s (bands at 21 k-points) and 19 s (bands at 25 k-points) on 16 vCPUs (Intel Xeon).", "r²SCAN single point with band energies (18 atoms, 32 k-points, bands at 12 k-points): 19 s on 4 vCPUs (Intel Xeon).", "r²SCAN+SOC single point with band energies (18 atoms, 32 k-points, with a search for the band edges over many further k-points): 24 s on 16 vCPUs (Intel Xeon).", "Together these used 21 vCPU-minutes."]}}